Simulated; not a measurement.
{"formula": "Ag7CoF12", "space_group": "P-1", "property": "band gap and magnetic moments under pressure", "method": {"name": "r²SCAN+U (U = 2.3 eV on Co), from cells of slightly less and more volume with the shape and atoms relaxed, at 0 K", "program": "dft", "known_error": "In our tests of r²SCAN on nine mostly stiff crystals without moments, the gap's dE/d ln V was on average 1.0 eV from the measured one and its dE/dP 7 meV per GPa, though a soft crystal's error per GPa can be many times that, and those tests say nothing of a magnet's slopes."}, "notes": ["The remaining notes are on the crystal's structure and ground state.", "r²SCAN+U can choose the wrong magnetic order, or give one to a crystal that really has none.", "With a U, an order of the d orbitals can distort a crystal far more than it really does."], "caution": "The crystal's structure or ground state is in some doubt; see the notes after the results.", "values": {"gap_slope_with_pressure_meV_per_GPa": 30.9, "gap_slope_with_log_volume_eV": -1.4, "least_direct_gap_slope_with_log_volume_eV": -1.2, "log_moment_slope_with_log_volume": -0.24, "hydrostatic_bulk_modulus_GPa": 45.5}, "structure": {"cell": {"a": 5.446, "b": 7.065, "c": 8.216, "alpha": 71.45, "beta": 85.56, "gamma": 68.27}, "sites": [["Ag", "1a", 0, 0, 0], ["Ag", "2i", 0.2287, 0.51, 0.878], ["Ag", "2i", 0.2797, 0.4828, 0.3759], ["Ag", "2i", 0.4332, 0.0383, 0.7529], ["Co", "1b", 0, 0, 0.5], ["F", "2i", 0.1781, 0.8413, 0.3484], ["F", "2i", 0.2285, 0.1562, 0.4296], ["F", "2i", 0.2311, 0.4112, 0.6598], ["F", "2i", 0.257, 0.1932, 0.0301], ["F", "2i", 0.2576, 0.8003, 0.6928], ["F", "2i", 0.2668, 0.623, 0.085]], "relaxed_in": "r²SCAN+U (U = 2.3 eV on Co)", "starting_structure": "a calculated one from the Alexandria database"}, "ground_state": {"method": "r²SCAN+U", "program": "dft", "energy_above_hull_meV_per_atom": 8, "band_gap_eV": 0.24, "magnetic_order": "ferrimagnetic", "kind_of_order_is_decided_in_this_method": false}, "notes_on_the_results": {"notes": ["With 1% less and more volume (steps of 0.01 in ln V), and the shape and atoms relaxed, in the same magnetic order, the pressure changes by +0.47 and −0.44 GPa, which is a bulk modulus of 45.5 GPa. Each 1% of volume changes a by 0.64%, b by 0.00% and c by 0.27%, and the angles too.", "The r²SCAN+U gap changes by +14 meV when squeezed and by −14 meV when stretched, so dE/d ln V is −1.40 eV and dE/dP is 30.9 meV per GPa.", "The least direct gap changes by +12 meV when squeezed and by −12 meV when stretched, so its dE/d ln V is −1.20 eV and its dE/dP is 26.3 meV per GPa.", "The integral of the spin density's size, which is 0.29 μB per atom, changes by +0.24% when squeezed and by −0.23% when stretched, so d ln m/d ln V is −0.24. The net moment doesn't change.", "The remaining notes are on the crystal's structure and ground state.", "The crystal's relaxation moved far from the starting structure.", "The crystal's relaxation began in space group R-3 with 20 atoms in the primitive cell, and didn't keep that symmetry.", "The magnetic order is undecided, since the lowest states are too close to rank with confidence.", "The crystal has moments on Ag, which has no U, and in our tests on such compounds so narrow a gap in r²SCAN+U was typically a seventh of HSE06's."]}, "run_times": {"this_property": ["r²SCAN+U relaxation in a fixed cell, 11 runs (20 atoms, 144 k-points, spin-polarised): from 2.0 min (2 steps) to 8.0 min (8 steps) on 16 vCPUs (AMD EPYC), summing to 51 min.", "r²SCAN+U single point with band energies, 3 runs (20 atoms, 144 k-points, spin-polarised): from 2.3 min (bands at 255 k-points) to 2.4 min (bands at 254 k-points) on 16 vCPUs (AMD EPYC), summing to 7.1 min.", "Together these used 15 vCPU-hours."]}}